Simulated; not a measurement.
{"formula": "Sc2HfTiAs4", "space_group": "P2/m", "property": "electric field gradients and quadrupole couplings", "method": {"name": "r²SCAN", "program": "dft", "known_error": "In our tests on 74 crystals, none a known magnet or with a U, 83 quadrupole couplings lay typically 10% from the measured ones, but small ones can be far off, and in four salts with nearly degenerate d orbitals Fe's Mössbauer splittings were mostly 1.6 to 3 times too large."}, "notes": ["The gradients are for atoms at rest. Vzz is the tensor's principal value of largest size. A coupling is the size of eQVzz/h, for the isotope's tabulated quadrupole moment Q (Stone, IAEA, INDC(NDS)-0833, 2021). A site's number counts its element's sites in the structure's order.", "Spin–orbit coupling is left out, which can move the gradients at and beside Hf. In our tests it moved some heavy elements' by next to nothing, and Bi's in Bi₂Se₃ by over half.", "The gradients are those of the magnetic state, whose order, uneven filling of the orbitals or slight distortion can give a site a gradient or an asymmetry that the structure's symmetry forbids. Where it makes a site's atoms differ, the largest is given. An NQR line leaves out the hyperfine field of that order, which would split it.", "The remaining notes are on the crystal's structure and ground state.", "r²SCAN can give a metal moments that are too large, or that the real one lacks, and can choose the wrong order."], "caution": "Some of these results are doubtful; see the notes after them.", "values": {"sites": {"Sc1": {"Vzz_1e21_V_per_m2": 0.34, "asymmetry": 0.15, "isotope": "45Sc", "quadrupole_coupling_size_MHz": 1.82, "highest_NQR_line_MHz": 0.39}, "Sc2": {"Vzz_1e21_V_per_m2": 0.42, "asymmetry": 0.14, "isotope": "45Sc", "quadrupole_coupling_size_MHz": 2.22, "highest_NQR_line_MHz": 0.475}, "Hf": {"Vzz_1e21_V_per_m2": -2.94, "asymmetry": 0.09, "isotope": "177Hf", "quadrupole_coupling_size_MHz": 240, "highest_NQR_line_MHz": 51.3}, "Ti": {"Vzz_1e21_V_per_m2": 1.47, "asymmetry": 0.65, "isotope": "49Ti", "quadrupole_coupling_size_MHz": 8.78, "highest_NQR_line_MHz": 1.8}, "As1": {"Vzz_1e21_V_per_m2": 1.77, "asymmetry": 0.15, "Vzz_axis": "along its bonds to Sc and Ti", "isotope": "75As", "quadrupole_coupling_size_MHz": 13.3, "highest_NQR_line_MHz": 6.67}, "As2": {"Vzz_1e21_V_per_m2": -2.03, "asymmetry": 0.28, "Vzz_axis": "along its bonds to Hf and Sc", "isotope": "75As", "quadrupole_coupling_size_MHz": 15.3, "highest_NQR_line_MHz": 7.75}}}, "structure": {"cell": {"a": 6.579, "b": 3.804, "c": 6.621, "beta": 109.53}, "sites": [["Sc", "1a", 0, 0, 0], ["Sc", "1e", 0.5, 0.5, 0], ["Hf", "1f", 0, 0.5, 0.5], ["Ti", "1g", 0.5, 0, 0.5], ["As", "2m", 0.2526, 0, 0.7459], ["As", "2n", 0.257, 0.5, 0.258]], "relaxed_in": "r²SCAN", "starting_structure": "a calculated one from the Alexandria database"}, "ground_state": {"method": "r²SCAN", "program": "dft", "energy_above_hull_meV_per_atom": 38, "magnetic_order": "antiferromagnetic"}, "notes_on_the_results": {"notes": ["By Löwdin's projections, As1's p orbital along the axis of Vzz holds 1.34 electrons, and the two across it 1.35 each on average; As2's p orbital along the axis of Vzz holds 1.37 electrons, and the two across it 1.35 each on average. These counts move charge from anions to cations, so they compare only between sites with like neighbours, and to about 0.03 electron. In our tests an imbalance of under 0.2 electron followed the gradient poorly.", "At Sc1, Sc2, Hf and Ti, a coarser mesh of k-points may change the gradient by up to a quarter, or by 0.04 × 10²¹ V/m² where it is small."]}, "run_times": {"this_property": ["r²SCAN single point with electric field gradients, 2 runs (16 atoms, spin-polarised): 63 s (300 k-points) and 2.5 min (588 k-points) on 16 vCPUs (AMD EPYC).", "r²SCAN single point (16 atoms, 300 k-points, spin-polarised): 85 s on 16 vCPUs (AMD EPYC).", "Together these used 80 vCPU-minutes."]}}